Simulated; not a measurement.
{"formula": "TlNi2Se2", "space_group": "I4/mmm", "property": "magnetic moments under pressure", "method": {"name": "r²SCAN, from cells of slightly less and more volume with the shape and atoms relaxed, at 0 K", "program": "dft", "known_error": "In our tests of r²SCAN on three strongly magnetic metals, the net moment's fall with pressure was within 12% of the measured one in two of them, but three times too small in YFe₂, and in 29 crystals whose d ln m/d ln V was 1 or more, another meta-GGA found no magnetic order in half, and typically differed by a factor of two in the rest."}, "notes": ["The values leave out spin–orbit coupling.", "The remaining notes are on the crystal's structure and ground state.", "r²SCAN can give a metal moments that are too large, or that the real one lacks, and can choose the wrong order."], "caution": "The crystal's structure or ground state is in some doubt; see the notes after the results.", "values": {"log_moment_slope_with_log_volume": 0.78, "hydrostatic_bulk_modulus_GPa": 46.8}, "structure": {"cell": {"a": 3.721, "c": 14.603}, "sites": [["Tl", "2a", 0, 0, 0], ["Ni", "4d", 0, 0.5, 0.25], ["Se", "4e", 0, 0, 0.3517]], "relaxed_in": "r²SCAN", "starting_structure": "a measured one from the Crystallography Open Database"}, "ground_state": {"method": "r²SCAN", "program": "dft", "energy_above_hull_meV_per_atom": 39, "magnetic_order": "antiferromagnetic"}, "notes_on_the_results": {"notes": ["With 2% less and more volume (steps of 0.02 in ln V), and the shape and atoms relaxed, in the same magnetic order, the pressure changes by +0.98 and −0.89 GPa, which is a bulk modulus of 46.8 GPa. Each 1% of volume changes a by 0.24% and c by 0.51%.", "The integral of the spin density's size, which is 0.41 μB per atom, changes by −1.70% when squeezed and by +1.41% when stretched, so d ln m/d ln V is 0.78.", "The remaining notes are on the crystal's structure and ground state.", "Its cell's c ends 9% longer than in the measured structure from which it began, which is beyond the usual error."]}, "run_times": {"this_property": ["r²SCAN relaxation in a fixed cell, 5 runs (10 atoms, 484 k-points, spin-polarised): from 13 s (1 step) to 21 s (3 steps) on 16 vCPUs (AMD EPYC), summing to 89 s."]}}